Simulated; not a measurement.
{"formula": "Ag2RuO2F4", "space_group": "C2/m", "property": "surface energy and band edges", "of": {"face": "(2 0 -1)", "termination": "2 F, with Ag at 0.46 Å beneath it as cut"}, "method": {"name": "r²SCAN+rVV10 on a slab, with HSE06 for the band edges that are marked so", "program": "dft", "known_error": "In our tests on ten faces, ionisation energies were on average 0.4 eV off in HSE06 and 0.8 in r²SCAN, and up to 1.1 and 1.7 too low (MgO), and seven faces' affinities 0.3 and 0.4 eV off on average, and up to 0.9 and 1.2; the surface energy is untested."}, "notes": ["The cut breaks 14.1 Ag–F (2.51 Å) bonds per nm², for the two new faces together.", "The slab is bare and stoichiometric. A learned potential (PET-OMat) chose its cut and starting positions, from which r²SCAN+rVV10 relaxed it, with its middle held. A reconstruction may have been missed.", "The remaining notes are on the crystal's structure and ground state.", "r²SCAN+rVV10 puts Cu's and Ag's filled d levels too high, so such a compound's gap is typically 1 to 2 eV too narrow, and can close."], "values": {"surface_energy_J_per_m2": 0.34, "ionisation_energy_eV": 7.45, "electron_affinity_eV": 6.55, "ionisation_energy_hse06_eV": 8.39, "electron_affinity_hse06_eV": 6.43, "gap_at_face_eV": 0.9, "tensile_surface_stress_averaged_over_directions_N_per_m": -0.3, "outer_atoms_move_out_from_slab_middle_A": {"F": 0.01}}, "structure": {"cell": {"a": 9.376, "b": 5.679, "c": 5.344, "beta": 120.64}, "sites": [["Ag", "4i", 0.2743, 0, 0.7592], ["Ru", "2a", 0, 0, 0], ["O", "4i", 0.1954, 0, 0.3129], ["F", "8j", 0.0737, 0.2443, 0.8294]], "relaxed_in": "r²SCAN+rVV10", "starting_structure": "a calculated one from the Alexandria database", "slab": {"atoms": 45, "thickness_A": 21.6, "surface_cell": {"a": 5.68, "b": 5.75, "gamma": 119.6}}}, "ground_state": {"method": "r²SCAN+rVV10", "program": "dft", "energy_above_hull_meV_per_atom": 48, "magnetic_order": "none"}, "notes_on_the_results": {"notes": ["The band edges in HSE06 rest on its gap for the crystal, of 1.97 eV. In our tests on eight semiconductors of Ru or Ir, HSE06's gaps were 0.3 eV wider than measured on average, and r²SCAN's were the nearer in six."]}, "run_times": {"this_property": ["The learned potential PET-OMat, first guess at the structure, which DFT may not use (9 atoms): 10 s on 4 vCPUs (AMD EPYC).", "The learned potential PET-OMat, screening and relaxations of candidate slabs, 3 runs (at most 128 atoms): from 55 s (1 face) to 5.7 min (13 faces) on 16 vCPUs (Intel Xeon), summing to 8.6 min.", "r²SCAN+rVV10 relaxation in a fixed cell, 6 runs (cell with vacuum): from 15 s (27 atoms, 16 k-points, 8 steps) to 56 s (45 atoms, 20 k-points, 10 steps) on 16 vCPUs, summing to 3.2 min.", "r²SCAN+rVV10 single point, 6 runs (cell with vacuum): from 9 s to 41 s (both of those: 27 atoms, 30 k-points) on 16 vCPUs, summing to 2.4 min.", "r²SCAN+rVV10 single point, 6 runs: from 20 s (9 atoms, 200 k-points) to 35 s (27 atoms, 9 k-points, cell with vacuum) on 4 vCPUs (Intel Xeon), summing to 2.7 min.", "r²SCAN+rVV10 single point with band energies, 3 runs (45 atoms, cell with vacuum): from 27 s (25 k-points, bands at 24 k-points) to 1.9 min (30 k-points, bands at 38 k-points) on 16 vCPUs, summing to 3.7 min.", "r²SCAN+rVV10 single point with band energies, 2 runs (9 atoms, bands at 1 k-point): 13 s (5×5×5 k-mesh) and 14 s (150 k-points) on 4 vCPUs (Intel Xeon).", "HSE06 single point with band energies (9 atoms, 5×5×5 k-mesh, bands at 4 k-points): 22 s on 16 vCPUs (Intel Xeon).", "HSE06 single point, 3 runs (27 atoms, 9 k-points, cell with vacuum): 21 s to 2.0 min each on 16 vCPUs, summing to 2.8 min.", "Together these used 5.8 vCPU-hours.", "These runs were for 3 cuts of its faces together."]}}